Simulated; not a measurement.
{"formula": "RbPuWO6", "space_group": "Imma", "property": "band gap", "method": {"name": "HSE06, without phonons or spin–orbit coupling", "program": "dft", "known_error": "We have no test on such magnets, and in our tests on four magnetic dioxides of actinides HSE06 missed the measured gap by 0.3 eV on average."}, "notes": ["Whether the gap is direct is judged in the zone of the magnetic cell, which is twice as large as the crystal's primitive cell and folds its bands.", "Spin–orbit coupling, which is left out, splits a partly filled f shell, and may change this gap markedly.", "The remaining notes are on the crystal's structure and ground state.", "A partly filled 5f shell has several states in r²SCAN, and a calculation can end in one that is up to 0.1 eV per atom above the lowest, with another gap and another ranking of the magnetic orders.", "r²SCAN puts the filled 5f levels of plutonium too high and the empty ones too low, so the real gap may be much wider than r²SCAN's, as it was by 1.5 to 2 eV in our tests of three dioxides.", "r²SCAN can choose the wrong magnetic order, or give one to a crystal that really has none."], "caution": "The crystal's structure or ground state is in some doubt; see the notes after the results.", "structure": {"cell": {"a": 7.416, "b": 7.664, "c": 10.718}, "sites": [["Rb", "4e", 0, 0.25, 0.6188], ["Pu", "4a", 0, 0, 0], ["W", "4c", 0.25, 0.25, 0.25], ["O", "4e", 0, 0.25, 0.2951], ["O", "4e", 0, 0.25, 0.921], ["O", "16j", 0.2066, 0.0727, 0.1291]], "relaxed_in": "r²SCAN", "starting_structure": "a calculated one from the Alexandria database"}, "values": {"band_gap_eV": 2.37, "gap_type": "direct", "least_direct_gap_eV": 2.37, "band_gap_with_spin_orbit_eV": null}, "ground_state": {"method": "r²SCAN", "program": "dft", "energy_above_hull_meV_per_atom": 81, "band_gap_eV": 1.08, "band_gap_with_spin_orbit_eV": 0.94, "magnetic_order": "antiferromagnetic"}, "notes_on_the_results": {"notes": ["HSE06 with spin–orbit coupling isn't set up here for magnets. The change that the coupling makes in r²SCAN would leave a gap of 2.23 eV, but what it does to this partly filled shell there needn't hold in HSE06.", "The remaining notes are on the crystal's structure and ground state.", "The ground state's moments on plutonium are the spins alone, without the orbital moments that spin–orbit coupling brings. The real moments on plutonium, and their order, may be quite different, or they may vanish.", "In its magnetic order, a distortion shifts atoms by up to 0.06 Å, which is averaged out in the structure that is given.", "The ground state's band edges weren't searched for again with spin–orbit coupling, so its gap with that may be too wide."]}, "run_times": {"this_property": ["HSE06 single point with band energies, 2 runs (36 atoms, 15 k-points, bands at 5 k-points, spin-polarised): 24 to 30 min each on 32 vCPUs (Intel Xeon).", "PBEsol+U single point, with its SCF unconverged (36 atoms, 4 k-points, spin-polarised): 90 s on 4 vCPUs (Intel Xeon).", "PBEsol+U single point, 2 runs (36 atoms, 4 k-points, spin-polarised): 32 s to 8.7 min each on 4 vCPUs (Intel Xeon).", "PBEsol+U search for the lowest filling of the orbitals (36 atoms, 4 k-points, spin-polarised, light settings): 9.2 min on 4 vCPUs (Intel Xeon).", "Together these used 30 vCPU-hours."]}}